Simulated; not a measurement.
{"formula": "Ta3Ir4Al", "space_group": "P4/mmm", "property": "Mössbauer parameters", "of": {"nucleus": "193Ir"}, "method": {"name": "r²SCAN", "program": "dft", "known_error": "These runs use's own PAW data, which differ from the ground state's."}, "notes": ["Spin–orbit coupling is left out, which can move the gradients at and beside Ta and Ir. In our tests it moved some heavy elements' by next to nothing, and Bi's in Bi₂Se₃ by over half."], "structure": {"cell": {"a": 2.884, "c": 14.641}, "sites": [["Ta", "1a", 0, 0, 0], ["Ta", "2g", 0, 0, 0.2618], ["Ir", "2h", 0.5, 0.5, 0.1296], ["Ir", "2h", 0.5, 0.5, 0.3915], ["Al", "1b", 0, 0, 0.5]], "relaxed_in": "r²SCAN", "starting_structure": "a calculated one from the Alexandria database"}, "values": {"sites": {"Ir1": {"isomer_shift_mm_per_s": 0.9, "quadrupole_splitting_mm_per_s": -0.29, "Vzz_1e21_V_per_m2": -1.89, "asymmetry": 0, "Vzz_axis": "along c"}, "Ir2": {"isomer_shift_mm_per_s": 0.43, "quadrupole_splitting_mm_per_s": 0.82, "Vzz_1e21_V_per_m2": 5.31, "asymmetry": 0, "Vzz_axis": "along c"}}, "mean_isomer_shift_mm_per_s": 0.67}, "ground_state": {"method": "r²SCAN", "program": "dft", "energy_above_hull_meV_per_atom": 6, "magnetic_order": "none"}, "notes_on_the_results": {"notes": ["The parameters are for atoms at rest. Velocities are for the γ ray of 73 keV. The splitting has the sign of eQVzz, for the ground level's tabulated quadrupole moment Q of +751 mb (Stone, IAEA, INDC(NDS)-0833, 2021). A site's number counts its element's sites in the structure's order.", "By Löwdin's projections in the DFT code, Ir1's d orbitals hold 7.91 electrons, and dxy + dx²−y² − (dxz + dyz)/2 − dz² is −0.02, with z along the axis of Vzz; Ir2's d orbitals hold 8.06 electrons, and dxy + dx²−y² − (dxz + dyz)/2 − dz² is −0.03, with z along the axis of Vzz. These counts move charge from anions to cations, so they compare only between sites with like neighbours, and to about 0.03 electron. A positive imbalance makes Vzz more positive, but uneven p orbitals, which aren't counted, often outweigh it.", "The isomer shift is against Ir metal, from the density at the nucleus by a straight line that is fitted to the measured shifts of 7 sites. So few sites make the known error itself unsure, and five of them are complex ions, which we calculated in salts of our own choice."]}, "run_times": {"this_property": ["r²SCAN single point with electric field gradients (8 atoms, 3,136 k-points): 2.0 min on 4 vCPUs (Intel Xeon).", "r²SCAN single point with electric field gradients on a coarser k-mesh as a check (8 atoms, 1,452 k-points): 35 s on 4 vCPUs (Intel Xeon).", "r²SCAN single point (8 atoms, 864 k-points): 24 s on 4 vCPUs (AMD EPYC).", "Together these used 12 vCPU-minutes."]}}